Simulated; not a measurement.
{"formula": "NbV4Ga", "space_group": "Cmmm", "property": "altermagnetism and spin splitting", "method": {"name": "r²SCAN", "program": "dft", "known_error": "Its classing of a given order agreed with a second analysis for all 137 antiferromagnets in our tests, so it is as sure as the calculated order and structure."}, "notes": ["In the calculated order, spins are opposed in all of the V1–V2 pairs at 2.58 Å and in none of the V2–V2 pairs at 2.62 Å. An element's sites are numbered as they come in the structure. The real crystal's pattern can be another.", "The remaining notes are on the crystal's structure and ground state.", "r²SCAN can give a metal moments that are too large, or that the real one lacks, and can choose the wrong order."], "caution": "The crystal's structure or ground state is in some doubt; see the notes after the results.", "values": {"is_altermagnet": false, "largest_spin_moment_within_a_sphere_μB": 1.2}, "structure": {"cell": {"a": 4.366, "b": 9.308, "c": 4.322}, "sites": [["Nb", "2a", 0, 0, 0], ["V", "4i", 0, 0.3232, 0], ["V", "4j", 0, 0.1726, 0.5], ["Ga", "2c", 0.5, 0, 0.5]], "relaxed_in": "r²SCAN", "starting_structure": "a calculated one from the Alexandria database"}, "ground_state": {"method": "r²SCAN", "program": "dft", "energy_above_hull_meV_per_atom": 95, "magnetic_order": "antiferromagnetic", "kind_of_order_is_decided_in_this_method": false}, "notes_on_the_results": {"notes": ["It isn't an altermagnet, since a translation takes one spin's atoms to the other's, which makes the two spins' bands the same at every k-point. None of the orders that were searched is one.", "The remaining notes are on the crystal's structure and ground state.", "The magnetic order is undecided, since the lowest states are too close to rank with confidence."]}}